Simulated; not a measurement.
{"guest": "Pd", "face": "Nb(110)", "about": "Pd in place of Nb, from the face inwards. That bears on whether it gathers at the face of a growing film of Nb, or is buried in it.", "method": "Plane-wave PAW DFT in VASP 6.6.1, with its usual datasets at 450 eV. rev-vdW-DF2 made the structures, from the proposals of the learned potential PET-MAD. RPBE, BEEF-vdW and r²SCAN+rVV10 are single points on those, with all lengths scaled to each one's own lattice. The face is an ideal one, in a small cell with no other defect, and energies are electronic unless they say otherwise. The slab is Nb48, 11.6 Å thick with its lowest 16 atoms held, in a cell of 0.61 nm² by 25.1 Å. Its k-mesh is 3×3 for structures and 4×4 shifted for energies, which are extrapolated from a Gaussian smearing of 0.2 eV, and have a dipole correction. The slab's runs have no spin, and each state was tested for a magnet from one start in rev-vdW-DF2. Against rev-vdW-DF2's, lengths are +1.2% in RPBE, +0.8% in BEEF-vdW, +0.1% in r²SCAN+rVV10. The guest is counted from solid Pd, and the atom that it replaces from solid Nb.", "search": "One Nb atom was replaced in each of 3 of its planes. At each site, PET-MAD relaxed 32 starts up to 1.5 Å off the site, and DFT the lowest one or two that stayed within 2.4 Å of it and left the other atoms on theirs. Any structure in which whole planes of the film had slid was set aside, even if lower, since these values are for the unfaulted film. The guest may be lower between the atoms, on top of the face, or where a neighbour has filled the site, none of which is sought here, and nor is any barrier.", "known_errors": ["Our check against measurements, mostly quoted ones, had only lone atoms in pure metals, with no halogen and only two on a lattice site. It added the interstitials' zero-point energies. For the deepest H's energy against the enthalpy of solution in the bulk, in 14 cases (H), rev-vdW-DF2 was off by a mean 0.11 eV (24% of their mean size), and by 21% in the changes between them, which met our mark. The first figure is 42% in RPBE, 52% in BEEF-vdW and 23% in r²SCAN+rVV10. For the face's state against the deepest, beside the enthalpy of segregation, in 15 cases (C, S, Si and H), rev-vdW-DF2 was off by a mean 0.29 eV (23% of their mean size), and by 56% in the changes between them, which missed our mark. The first figure is 25% in RPBE, 25% in BEEF-vdW and 30% in r²SCAN+rVV10. Those on a lattice site were off by 0.70 eV (50%) and 0.75 eV (79%), against measurements that we had marked beforehand as weak.", "In random samples, the differences between a case's states and tops moved by a mean 0.01 eV (1% of their mean size) and at most 0.10 eV, in 174 cases, with two more k-points each way in rev-vdW-DF2. Lone atoms' formation energies then moved by a mean 0.01 eV (1% of their mean size) and at most 0.14 eV, in 171 cases. The Bader charges' grid wasn't tested.", "Our DFT code, a second code with its own datasets, differed on the energies between states and tops by a mean 0.02 eV (1% of their mean size) and at most 0.14 eV, in 122 cases, and in r²SCAN+rVV10 by a mean 0.02 eV (1% of their mean size) and at most 0.15 eV, in 122 cases. It didn't repeat the formation energies.", "On lattice sites, a larger slab moved those differences in rev-vdW-DF2 by a mean 0.11 eV (13% of their mean size) and at most 0.53 eV, in 18 cases, and the formation energies by a mean 0.09 eV (5% of their mean size) and at most 0.59 eV, in 20 cases.", "Between the atoms, a larger slab moved those differences in rev-vdW-DF2 by a mean 0.08 eV (4% of their mean size) and at most 0.37 eV, in 9 cases, and the formation energies by a mean 0.05 eV (4% of their mean size) and at most 0.20 eV, in 9 cases.", "With three times the starts, on the same potential, 1 of 119 states and 1 of 15 tops were new or over 0.05 eV lower."], "sites": [{"site_under_the_outermost_atoms_Å": 0.0, "the_guest_lies": "in the site", "formation_energy_eV": {"rev-vdW-DF2": -1.04, "RPBE": -1.1, "BEEF-vdW": -1.06, "r²SCAN+rVV10": -1.06, "range": "0.06 eV, 6% of their mean size", "signs": "agree"}, "energy_over_that_at_4.6_Å_eV": {"rev-vdW-DF2": -0.16, "RPBE": -0.28, "BEEF-vdW": -0.32, "r²SCAN+rVV10": -0.13, "range": "0.19 eV, 85% of their mean size", "signs": "agree"}, "in_rev-vdW-DF2": {"move_off_the_site_Å": 0.09, "height_over_the_clean_face's_outermost_atoms_Å": -0.09, "nearest_neighbours_Å": {"Nb": [2.71, 2.71, 2.91, 2.91, 2.91, 2.91, 3.18, 3.18, 3.26, 3.26]}, "bader_charge_e": -1.06, "largest_move_of_a_film_atom_Å": 0.08, "it_and_its_neighbours_Å": "Pd 0.00 0.00 -0.09; Nb 1.36 -0.96 -2.23; Nb -1.36 0.96 -2.23; Nb 0.02 2.91 -0.03; Nb -2.74 -0.99 -0.03; Nb 2.74 0.99 -0.03; Nb -0.02 -2.91 -0.03; Nb 1.36 1.93 -2.23; Nb -1.36 -1.93 -2.23; Nb -2.66 1.88 -0.01; Nb 2.66 -1.88 -0.01"}}, {"site_under_the_outermost_atoms_Å": 2.2, "the_guest_lies": "in the site", "formation_energy_eV": {"rev-vdW-DF2": -0.34, "RPBE": -0.29, "BEEF-vdW": -0.2, "r²SCAN+rVV10": -0.37, "range": "0.17 eV, 57% of their mean size", "signs": "agree"}, "energy_over_that_at_4.6_Å_eV": {"rev-vdW-DF2": 0.55, "RPBE": 0.53, "BEEF-vdW": 0.54, "r²SCAN+rVV10": 0.57, "range": "0.04 eV, 7% of their mean size", "signs": "agree"}, "in_rev-vdW-DF2": {"move_off_the_site_Å": 0.05, "height_over_the_clean_face's_outermost_atoms_Å": -2.29, "nearest_neighbours_Å": {"Nb": [2.82, 2.82, 2.85, 2.85, 2.85, 2.85, 2.86, 2.86, 3.21, 3.21, 3.24, 3.24, 3.25, 3.25]}, "bader_charge_e": -1.16, "largest_move_of_a_film_atom_Å": 0.06, "it_and_its_neighbours_Å": "Pd 0.00 0.00 -2.29; Nb -1.33 0.94 0.01; Nb 1.33 -0.94 0.01; Nb 0.01 -2.85 -2.26; Nb -2.69 -0.94 -2.26; Nb 2.69 0.94 -2.26; Nb -0.01 2.85 -2.26; Nb 1.36 -0.96 -4.61; Nb -1.36 0.96 -4.61; Nb 1.31 1.86 -0.02; Nb -1.32 -1.86 -0.02; Nb -1.33 -1.88 -4.57; Nb 1.33 1.88 -4.57; Nb 2.66 -1.88 -2.26; Nb -2.66 1.88 -2.26"}}, {"site_under_the_outermost_atoms_Å": 4.6, "the_guest_lies": "in the site", "formation_energy_eV": {"rev-vdW-DF2": -0.89, "RPBE": -0.82, "BEEF-vdW": -0.74, "r²SCAN+rVV10": -0.93, "range": "0.19 eV, 22% of their mean size", "signs": "agree"}, "in_rev-vdW-DF2": {"move_off_the_site_Å": 0.01, "height_over_the_clean_face's_outermost_atoms_Å": -4.59, "nearest_neighbours_Å": {"Nb": [2.85, 2.85, 2.86, 2.86, 2.86, 2.86, 2.86, 2.86, 3.26, 3.26, 3.26, 3.26, 3.27, 3.27]}, "bader_charge_e": -1.22, "largest_move_of_a_film_atom_Å": 0.05, "it_and_its_neighbours_Å": "Pd 0.00 0.00 -4.59; Nb 1.34 -0.95 -6.92; Nb -1.34 0.95 -6.92; Nb 2.70 0.95 -4.60; Nb 0.01 -2.86 -4.60; Nb -1.35 0.95 -2.25; Nb -2.70 -0.95 -4.60; Nb -0.01 2.86 -4.60; Nb 1.35 -0.95 -2.25; Nb 2.66 -1.88 -4.60; Nb -2.66 1.88 -4.60; Nb 1.34 1.89 -2.29; Nb -1.34 -1.89 -2.29; Nb -1.34 -1.89 -6.90; Nb 1.34 1.89 -6.90"}}], "run_times": ["rev-vdW-DF2 single points on a crystal at several volumes in VASP, 2 runs (1 atoms): 374 to 382 s each on 16 vCPUs (AMD EPYC).", "RPBE single points on a crystal at several volumes in VASP, 2 runs (1 atoms): 25 s each on 16 vCPUs (AMD EPYC, Intel Xeon).", "BEEF-vdW single points on a crystal at several volumes in VASP, 2 runs (1 atoms): 225 to 380 s each on 16 vCPUs (AMD EPYC, Intel Xeon).", "r²SCAN+rVV10 single points on a crystal at several volumes in VASP, 2 runs (1 atoms): 84 to 96 s each on 16 vCPUs (AMD EPYC).", "a search with the learned potential PET-MAD, 4 runs (48 atoms): 30 to 98 s each on 16 vCPUs (AMD EPYC, Intel Xeon).", "rev-vdW-DF2 relaxation of a slab in VASP, with the learned potential PET-MAD choosing the steps, 5 runs (48 atoms): 1,000 to 1,936 s each on 16 vCPUs (AMD EPYC, Intel Xeon).", "rev-vdW-DF2 single point on a slab in VASP, with Bader's charges by critic2, 4 runs (48 atoms): 611 to 1,199 s each on 16 vCPUs (AMD EPYC).", "RPBE, BEEF-vdW and r²SCAN+rVV10 single points on a slab in VASP, 4 runs (48 atoms): 2,672 to 4,356 s each on 16 vCPUs (AMD EPYC, Intel Xeon).", "rev-vdW-DF2 test for spin in VASP, 4 runs (48 atoms): 1,740 to 3,257 s each on 16 vCPUs (AMD EPYC)."]}